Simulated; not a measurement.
{"formula": "CoRhPt6", "space_group": "P4/mmm", "property": "optical response and colour of a metal", "method": {"name": "r²SCAN", "program": "dft", "known_error": "In our tests on 21 metals, its reflectance near 633 nm missed the measured one by 4 percentage points in the median, but by 19 to 28 in copper, TiN and AuAl₂, and in an earlier test by 38 in VN."}, "notes": ["The spectrum is that of independent particles, without local fields or spin–orbit coupling. The free electrons' damping isn't calculated, but taken as 0.1 eV. The transitions between bands are smeared by 0.1 eV, and their lifetimes, which would smooth peaks and dips, are left out.", "A reflectance is a flat surface's at normal incidence, and the colour is that of its mirror reflection in daylight. They and ε are means over polarisations. The film is free-standing and has that mean ε, and the sunlight is AM1.5G. The sphere is far smaller than the wavelength, and a value for a range is a mean over photon energy.", "These are the figures of the magnetic order that is given, and can change much with that order. The plasma energy and colour can be far off if the moments are false.", "The lowest plasmon is taken as the first energy at which ε₁ rises through zero with an ε₂ under 2, or under 5 if that zero is sharp.", "The remaining notes are on the crystal's structure and ground state.", "r²SCAN puts the magnetic metals Cr, Fe and Co too low in energy beside many of their compounds, so one that has been made can seem unstable, most of all where that element is among its competing phases.", "The magnetic orders were compared without spin–orbit coupling, which is strong on Rh, and can change which is lowest.", "r²SCAN can give a metal moments that are too large, or that the real one lacks, and can choose the wrong order."], "values": {"unscreened_plasma_energy_of_free_electrons_eV": 6.11, "least_unscreened_plasma_energy_over_polarisations_eV": 5.67, "polarisation_of_plasmon_and_onset": "across c", "lowest_plasmon_eV": null, "interband_onset_eV": null, "reflectance_percent": {"450 nm": 70, "550 nm": 71, "633 nm": 73, "650 nm": 73}, "permittivity_at_633_nm": {"ε1": -19, "ε2": 29}, "interband_ε2": {"0.5 eV": 122, "0.75 eV": 72, "1 eV": 55, "1.25 eV": 45, "1.5 eV": 37, "2 eV": 28, "3 eV": 13, "5 eV": 5.1}, "plasmonic_quality_−ε1/ε2_at_633_nm": 0.65, "colour_CIELAB": {"L*": 88, "a*": 0, "b*": 1, "C*": 1}, "sunlight_absorbed_by_an_opaque_piece_percent": 25, "daylight_through_a_10_nm_film_percent": 15, "width_of_hyperbolic_range_eV": 0.0, "absorption_of_a_small_sphere_in_water_um2_per_um3": {"400 to 700 nm": 11, "700 to 1350 nm": 2.7}, "mean_interband_ε2_from_800_to_2500_nm": 60}, "structure": {"cell": {"a": 3.894, "c": 7.78}, "sites": [["Co", "1a", 0, 0, 0], ["Rh", "1b", 0, 0, 0.5], ["Pt", "1c", 0.5, 0.5, 0], ["Pt", "1d", 0.5, 0.5, 0.5], ["Pt", "4i", 0, 0.5, 0.2456]], "relaxed_in": "r²SCAN", "starting_structure": "a calculated one from the Alexandria database"}, "ground_state": {"method": "r²SCAN", "program": "dft", "energy_above_hull_meV_per_atom": 12, "magnetic_order": "ferromagnetic"}, "notes_on_the_results": {"notes": ["The free electrons' plasma energy is 6.11 eV (6.3 across c and 5.7 along c). The plasmon is given for light polarised across c, where the crystal conducts best. That polarisation's ε₁ first rises through zero at 6.60 eV, but with an ε₂ of 3.6 that is too damped to count as a plasmon. With such a loss a zero counts only if its width is under a fifth of its energy, and this one's width is 5.03 eV. That polarisation has no plasmon up to 24 eV.", "For light polarised across c, the ε₂ of the transitions between bands is already over 1 at 0.3 eV, the lowest energy that is looked at, so no onset is given.", "The absorption of a small sphere of it in water has no strong, clear peak between 0.5 and 5 eV, but rises to 104 μm² per μm³ by 5 eV. The sphere's plasmon needs ε₁ near −3.5 and a small ε₂."]}, "run_times": {"this_property": ["r²SCAN single point with independent-particle optics (8 atoms, 810 k-points, 405-point k-mesh for the optics, 153 bands, k·p interpolation between the k-points, spin-polarised): 4.0 min on 4 vCPUs (AMD EPYC)."]}}